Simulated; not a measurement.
{"formula": "Ra2La4CuPtO10", "space_group": "Cmmm", "property": "band gap", "method": {"name": "HSE06, without phonons or spin–orbit coupling, but for the values that name the coupling", "program": "dft", "known_error": "In our tests on nine magnetic oxides of copper, HSE06's gap was always wider than the measured one, by 1.4 eV on average."}, "notes": ["The least direct gap is taken within one spin.", "HSE06's band edges were sought on its k-mesh, at points where the ground state's bands lie at or near their edges, and where its own levels pointed to a narrower gap. So a place that symmetry doesn't fix is usually taken from those bands, and is only rough.", "Excitations within a partly filled d shell can absorb light far below this gap.", "That is with the moments along c, and is only an estimate, since a magnet's band edges may be other states in the two methods.", "Coordinates of k are in the reciprocal axes of the conventional cell.", "The remaining notes are on the crystal's structure and ground state.", "Nearly all the compounds of Ra from which the hull is built are copies of like elements' compounds, so a missing competing phase is likelier than usual.", "r²SCAN can choose the wrong magnetic order, or give one to a crystal that really has none."], "caution": "The crystal's structure or ground state is in some doubt; see the notes after the results.", "values": {"band_gap_eV": 3.27, "gap_type": "indirect, but nearly direct", "valence_top_at": "zone-boundary point k = (0, 1, 0.5)", "conduction_bottom_at": "zone-boundary point k = (0.5, 0.5, 0.5)", "least_direct_gap_eV": 3.29, "least_direct_gap_at": "near k = (0, 0.67, 0.5)", "band_gap_with_spin_orbit_eV": 3.16, "sizes_of_the_largest_moments_within_atomic_spheres_μB": {"Cu": 0.68}}, "structure": {"cell": {"a": 9.745, "b": 9.825, "c": 5.942}, "sites": [["Ra", "4e", 0.25, 0.25, 0], ["La", "4h", 0.1731, 0, 0.5], ["La", "4j", 0, 0.3223, 0.5], ["Cu", "2a", 0, 0, 0], ["Pt", "2b", 0.5, 0, 0], ["O", "4f", 0.25, 0.25, 0.5], ["O", "8n", 0, 0.1356, 0.2412], ["O", "8o", 0.3585, 0, 0.2471]], "relaxed_in": "r²SCAN", "starting_structure": "a guess, made by putting other elements into another crystal's structure, with its cell estimated from like compounds, by learned potentials and a fit to DFT's volumes"}, "ground_state": {"method": "r²SCAN", "program": "dft", "energy_above_hull_meV_per_atom": 0, "band_gap_eV": 1.49, "band_gap_with_spin_orbit_eV": 1.38, "magnetic_order": "ferromagnetic", "kind_of_order_is_decided_in_this_method": false}, "notes_on_the_results": {"notes": ["Both edges belong to the minority spin.", "The gap with spin–orbit coupling is HSE06's, less the 0.11 eV that the coupling takes from the gap in r²SCAN on this structure.", "The remaining notes are on the crystal's structure and ground state.", "The magnetic order is undecided, since the lowest states are too close to rank with confidence."]}, "run_times": {"this_property": ["HSE06 single point with band energies (18 atoms, 36 k-points, bands at 5 k-points, spin-polarised): 46 s on 32 vCPUs (Intel Xeon)."]}}